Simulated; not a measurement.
{"formula": "CuSnF5", "space_group": "C2/c", "property": "lattice thermal conductivity", "of": {"temperature_K": 300}, "method": {"name": "the phonons' Boltzmann equation by relaxation times, with three-phonon and isotope scattering but none by electrons, and wave-like tunnelling between branches, on forces from r²SCAN", "program": "The DFT code and phono3py 4.13, with our own scripts for the force constants", "known_error": "In our tests near 300 K, some in PBEsol, crystals that were too anharmonic for this method or had imaginary modes came out at 0.3 to 4 times the measured value."}, "notes": ["The crystal is taken as perfectly ordered, and any mixing of its elements on one kind of site, as in a solid solution, would usually lower the conductivity, and greatly if their masses differ widely.", "In r²SCAN the crystal has no gap, or one of under 0.1 eV. Heat that electrons carry, which is most of a good metal's, is left out, and so is their scattering of phonons. In our test, InAs, InSb and black phosphorus, whose calculated gaps are under 0.1 eV, came within 13% of their measured conductivities. Cu, TiC and θ-TaN came within 15% of the lattice's part in published calculations that have that scattering, but W was 4 times as high. Al was about 2 to 3.5 times as high as published even without it. TiN, HfN, TaC and NbC, which were checked for their high values, were 4 to 9 times as high as published lattice parts.", "An element's sites are numbered in the order in which the structure lists them.", "The supercells' electrons are smeared by 0.2 eV, which weakens any anomaly that comes from the Fermi surface.", "Wavevectors q are in the reciprocal axes of the conventional cell.", "The values leave out spin–orbit coupling.", "The remaining notes are on the crystal's structure and ground state.", "r²SCAN puts Cu's and Ag's filled d levels too high, so such a compound's gap is typically 1 to 2 eV too narrow, and can close."], "caution": "Some of these results are doubtful; see the notes after them.", "structure": {"cell": {"a": 8.682, "b": 6.69, "c": 8.032, "beta": 117.47}, "sites": [["Cu", "4e", 0, 0.503, 0.25], ["Sn", "4a", 0, 0, 0], ["F", "4e", 0, 0.9272, 0.25], ["F", "8f", 0.0408, 0.2813, 0.4671], ["F", "8f", 0.2479, 0.4447, 0.8627]], "relaxed_in": "r²SCAN", "starting_structure": "a calculated one from the Alexandria database"}, "values": {"conductivity_W_per_m_K": null}, "ground_state": {"method": "r²SCAN", "program": "dft", "energy_above_hull_meV_per_atom": 95, "magnetic_order": "none"}, "notes_on_the_results": {"notes": ["The conductivity isn't settled, since the fitted force constants give imaginary phonons, among them one of 24i cm⁻¹ at q = (3/5, 2/7, −1/7) (in the Brillouin zone of C2/c), with 80% of its kinetic energy on F (44% on F3 and 22% on F1) and 11% on Cu, so the crystal may be unstable at 0 K in this method, though the error from the fit or the k-points can be as large in a soft mode.", "With the imaginary modes simply left out, phono3py gives 0.81 W/(m K) at 300 K, as a mean over directions, with principal values from 0.50 to 1.1. That is by relaxation times and tunnelling, and without four-phonon scattering. It may be far off, and counts as no value. In our test in DFT, five real crystals with modes of up to 110i cm⁻¹ came out at 0.3 to 1.9 times their measured conductivities.", "Its harmonic spectrum, by frozen waves, leaves it unsettled whether any mode is imaginary. The lowest came out at 17i cm⁻¹ at q = (3/5, 1/5, −1/5)."]}, "run_times": {"this_property": ["Drawing of randomly displaced supercells: 1 s on 4 vCPUs (AMD EPYC).", "r²SCAN single point, 104 runs: from 14 s (42 atoms, 36 k-points) to 88 s (70 atoms, 60 k-points) on 16 vCPUs (AMD EPYC), summing to 56 min.", "phono3py, harmonic phonons, after a fit of force constants to given forces (14 atoms, 490 q-points): 67 s on 16 vCPUs (AMD EPYC).", "phono3py, phonon Boltzmann transport by relaxation times with three-phonon scattering, after a fit of force constants to given forces (14 atoms, 490 q-points): 3.0 min on 16 vCPUs (AMD EPYC).", "Together these used 16 vCPU-hours."]}}